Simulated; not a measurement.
{"formula": "Mg3MnSe4", "space_group": "Pmn2_1", "property": "infrared spectrum", "method": {"name": "r²SCAN+rVV10, from the harmonic vibrations at Γ and the Born charges, with those charges from Berry phases, and with the electronic permittivity in HSE06", "program": "dft", "known_error": "In our tests of r²SCAN on 200 measured infrared and Raman lines of 41 crystals, half of the frequencies were within 1.6% and nine in ten within 7%, soft ones worst, but no intensity was compared with a measurement; none of those tests was on a magnet."}, "notes": ["By symmetry, the optical modes are 10A2, seen in Raman spectra alone; and 13A1 + 9B1 + 13B2, seen in both Raman and infrared spectra.", "Only a few kinds of bond are examined in naming a mode's motion, so it may also stretch others.", "The magnetic order has less symmetry than the atoms, and the modes are averaged over its domains, so any splitting that it causes is left out.", "The lines are at their harmonic, transverse frequencies. Stability away from Γ wasn't calculated. Intensities are areas, averaged over directions and for a mole of the formula as it's written. A relative one has the largest as 100, and is null where symmetry forbids the line. Brackets give the direction of the field that is absorbed. Only the main shares of the kinetic energy are given.", "The remaining notes are on the crystal's structure and ground state.", "Without a U, the gap in r²SCAN+rVV10 of a compound with moments on an open d shell can be several times too narrow.", "r²SCAN+rVV10 can choose the wrong magnetic order, or give one to a crystal that really has none."], "caution": "Some of these results are doubtful; see the notes after them.", "values": {"infrared_active_lines": 35, "strongest_line_cm-1": 268, "its_intensity_km_per_mol": 556, "total_intensity_km_per_mol": 2065, "highest_polar_longitudinal_frequency_cm-1": 337, "lines": [{"frequency_cm-1": 51, "symmetry": "A2", "relative_intensity": null, "raman_active": true, "kinetic_energy": "Se 66%, Mn 24%"}, {"frequency_cm-1": 54, "symmetry": "A1 (∥ c)", "relative_intensity": 0, "raman_active": true, "kinetic_energy": "Se 69%, Mn 16%"}, {"frequency_cm-1": 55, "symmetry": "A2", "relative_intensity": null, "raman_active": true, "kinetic_energy": "Se 76%, Mg 22%"}, {"frequency_cm-1": 72, "symmetry": "B2 (∥ b)", "relative_intensity": 0, "raman_active": true, "kinetic_energy": "Se 59%, Mn 35%"}, {"frequency_cm-1": 75, "symmetry": "B1 (∥ a)", "relative_intensity": 0, "raman_active": true, "kinetic_energy": "Se 67%, Mn 18%"}, {"frequency_cm-1": 77, "symmetry": "A1 (∥ c)", "relative_intensity": 0, "raman_active": true, "kinetic_energy": "Se 67%, Mn 19%"}, {"frequency_cm-1": 78, "symmetry": "A2", "relative_intensity": null, "raman_active": true, "kinetic_energy": "Se 76%, Mg 23%"}, {"frequency_cm-1": 81, "symmetry": "B2 (∥ b)", "relative_intensity": 0, "raman_active": true, "kinetic_energy": "Se 75%, Mg 21%"}, {"frequency_cm-1": 82, "symmetry": "B1 (∥ a)", "relative_intensity": 0, "raman_active": true, "kinetic_energy": "Se 77%, Mg 23%"}, {"frequency_cm-1": 95, "symmetry": "A1 (∥ c)", "relative_intensity": 0, "raman_active": true, "kinetic_energy": "Se 60%, Mn 29%"}, {"frequency_cm-1": 98, "symmetry": "B2 (∥ b)", "relative_intensity": 0, "raman_active": true, "kinetic_energy": "Se 65%, Mn 21%"}, {"frequency_cm-1": 102, "symmetry": "A2", "relative_intensity": null, "raman_active": true, "kinetic_energy": "Se 74%, Mg 21%"}, {"frequency_cm-1": 104, "symmetry": "B1 (∥ a)", "relative_intensity": 0, "raman_active": true, "kinetic_energy": "Se 74%, Mg 22%"}, {"frequency_cm-1": 105, "symmetry": "A1 (∥ c)", "relative_intensity": 0, "raman_active": true, "kinetic_energy": "Se 75%, Mg 23%"}, {"frequency_cm-1": 135, "symmetry": "A2", "relative_intensity": null, "raman_active": true, "kinetic_energy": "Se 85%"}, {"frequency_cm-1": 136, "symmetry": "B2 (∥ b)", "relative_intensity": 0, "raman_active": true, "kinetic_energy": "Se 86%"}, {"frequency_cm-1": 147, "symmetry": "B2 (∥ b)", "relative_intensity": 0, "raman_active": true, "kinetic_energy": "Se 90%"}, {"frequency_cm-1": 160, "symmetry": "B1 (∥ a)", "relative_intensity": 0, "raman_active": true, "kinetic_energy": "Se 100%"}, {"frequency_cm-1": 162, "symmetry": "A1 (∥ c)", "relative_intensity": 0, "raman_active": true, "kinetic_energy": "Se 100%"}, {"frequency_cm-1": 166, "symmetry": "B2 (∥ b)", "relative_intensity": 0, "raman_active": true, "kinetic_energy": "Se 93%"}, {"frequency_cm-1": 168, "symmetry": "A1 (∥ c)", "relative_intensity": 0, "raman_active": true, "kinetic_energy": "Se 98%"}, {"frequency_cm-1": 212, "symmetry": "B1 (∥ a)", "relative_intensity": 18, "raman_active": true, "kinetic_energy": "Mn 64%, Se 35%", "motion": "stretches Mn–Se"}, {"frequency_cm-1": 213, "symmetry": "A1 (∥ c)", "relative_intensity": 21, "raman_active": true, "kinetic_energy": "Mn 58%, Se 41%", "motion": "stretches Mn–Se"}, {"frequency_cm-1": 215, "symmetry": "A1 (∥ c)", "relative_intensity": 2, "raman_active": true, "kinetic_energy": "Mn 61%, Se 39%", "motion": "stretches Mn–Se"}, {"frequency_cm-1": 215, "symmetry": "B2 (∥ b)", "relative_intensity": 0, "raman_active": true, "kinetic_energy": "Mn 56%, Se 44%", "motion": "stretches Mn–Se"}, {"frequency_cm-1": 216, "symmetry": "A2", "relative_intensity": null, "raman_active": true, "kinetic_energy": "Mn 60%, Se 39%", "motion": "stretches Mn–Se"}, {"frequency_cm-1": 220, "symmetry": "B2 (∥ b)", "relative_intensity": 21, "raman_active": true, "kinetic_energy": "Mn 55%, Se 44%", "motion": "stretches Mn–Se"}, {"frequency_cm-1": 268, "symmetry": "A2", "relative_intensity": null, "raman_active": true, "kinetic_energy": "Mg 76%, Se 24%", "motion": "stretches Mg–Se"}, {"frequency_cm-1": 268, "symmetry": "A1 (∥ c)", "relative_intensity": 100, "raman_active": true, "kinetic_energy": "Mg 77%, Se 23%", "motion": "stretches Mg–Se"}, {"frequency_cm-1": 268, "symmetry": "B2 (∥ b)", "relative_intensity": 0, "raman_active": true, "kinetic_energy": "Mg 76%, Se 24%", "motion": "stretches Mg–Se"}, {"frequency_cm-1": 270, "symmetry": "A1 (∥ c)", "relative_intensity": 2, "raman_active": true, "kinetic_energy": "Mg 77%, Se 23%", "motion": "stretches Mg–Se"}, {"frequency_cm-1": 270, "symmetry": "B1 (∥ a)", "relative_intensity": 0, "raman_active": true, "kinetic_energy": "Mg 79%, Se 21%", "motion": "stretches Mg–Se"}, {"frequency_cm-1": 274, "symmetry": "B1 (∥ a)", "relative_intensity": 8, "raman_active": true, "kinetic_energy": "Mg 80%, Se 20%", "motion": "stretches Mg–Se"}, {"frequency_cm-1": 274, "symmetry": "A2", "relative_intensity": null, "raman_active": true, "kinetic_energy": "Mg 76%, Se 24%", "motion": "stretches Mg–Se"}, {"frequency_cm-1": 276, "symmetry": "A2", "relative_intensity": null, "raman_active": true, "kinetic_energy": "Mg 77%, Se 23%", "motion": "stretches Mg–Se"}, {"frequency_cm-1": 277, "symmetry": "A1 (∥ c)", "relative_intensity": 0, "raman_active": true, "kinetic_energy": "Mg 80%, Se 20%", "motion": "stretches Mg–Se"}, {"frequency_cm-1": 277, "symmetry": "B2 (∥ b)", "relative_intensity": 76, "raman_active": true, "kinetic_energy": "Mg 77%, Se 23%", "motion": "stretches Mg–Se"}, {"frequency_cm-1": 279, "symmetry": "B1 (∥ a)", "relative_intensity": 76, "raman_active": true, "kinetic_energy": "Mg 85%", "motion": "stretches Mg–Se"}, {"frequency_cm-1": 280, "symmetry": "B1 (∥ a)", "relative_intensity": 18, "raman_active": true, "kinetic_energy": "Mg 78%, Se 22%", "motion": "stretches Mg–Se"}, {"frequency_cm-1": 284, "symmetry": "A1 (∥ c)", "relative_intensity": 1, "raman_active": true, "kinetic_energy": "Mg 92%", "motion": "stretches Mg–Se"}, {"frequency_cm-1": 289, "symmetry": "B2 (∥ b)", "relative_intensity": 2, "raman_active": true, "kinetic_energy": "Mg 91%", "motion": "stretches Mg–Se"}, {"frequency_cm-1": 290, "symmetry": "A2", "relative_intensity": null, "raman_active": true, "kinetic_energy": "Mg 84%", "motion": "stretches Mg–Se"}, {"frequency_cm-1": 290, "symmetry": "A1 (∥ c)", "relative_intensity": 4, "raman_active": true, "kinetic_energy": "Mg 94%", "motion": "stretches Mg–Se"}, {"frequency_cm-1": 296, "symmetry": "B2 (∥ b)", "relative_intensity": 19, "raman_active": true, "kinetic_energy": "Mg 88%", "motion": "stretches Mg–Se"}, {"frequency_cm-1": 306, "symmetry": "B2 (∥ b)", "relative_intensity": 0, "raman_active": true, "kinetic_energy": "Mg 91%", "motion": "stretches Mg–Se"}]}, "structure": {"cell": {"a": 8.386, "b": 7.261, "c": 6.782}, "sites": [["Mg", "2a", 0, 0.1652, 0], ["Mg", "4b", 0.2504, 0.6671, -0.0004], ["Mn", "2a", 0, 0.8327, 0.4993], ["Se", "2a", 0, 0.1633, 0.6207], ["Se", "2a", 0, 0.8322, 0.1249], ["Se", "4b", 0.2483, 0.6678, 0.6204]], "relaxed_in": "r²SCAN+rVV10", "starting_structure": "a guess, made by putting other elements into another crystal's structure, and relaxing or resizing it with learned potentials"}, "ground_state": {"method": "r²SCAN+rVV10", "program": "dft", "energy_above_hull_meV_per_atom": 29, "magnetic_order": "antiferromagnetic"}, "notes_on_the_results": {"notes": ["Those differ slightly, which adds to the error of any difference between the runs, and can by itself fail a check.", "The field's k-mesh was a little too coarse. So HSE06's response is corrected by half of the change that PBEsol+U shows from that mesh to a converged one, since HSE06's electronic permittivity changed by about that share in our tests. Uncorrected, the mean electronic permittivity is 4.44. In our tests HSE06's electronic permittivity was 5% below the measured one in MnO, and 7 to 25% below PBEsol+U's in four oxides.", "The Born charges, as means over directions and each element's atoms, are 1.93 for Mg, 1.84 for Mn and −1.90 for Se."]}, "run_times": {"this_property": ["r²SCAN+rVV10 finite-difference Γ-point phonons with their ground state (32 atoms, 16 k-points, spin-polarised): 24 min on 16 vCPUs (AMD EPYC).", "r²SCAN+rVV10 single point with Berry-phase polarisation, 49 runs (32 atoms, 36 k-points, spin-polarised): 33 s to 1.7 min each on 16 vCPUs (AMD EPYC), summing to 66 min.", "HSE06 single point (32 atoms, 8 k-points, spin-polarised): 2.4 min on 16 vCPUs (AMD EPYC).", "HSE06 DFPT permittivity and Born charges with their ground state (32 atoms, 8 k-points, spin-polarised): 99 min on 32 vCPUs (AMD EPYC).", "PBEsol+U single point, 2 runs (32 atoms, spin-polarised): 17 s (16 k-points) and 36 s (54 k-points) on 16 vCPUs (AMD EPYC).", "PBEsol+U single point with band energies, 2 runs (32 atoms, 54 k-points, spin-polarised): 46 s (bands at 5 k-points) and 2.5 min (bands at 58 k-points) on 16 vCPUs (AMD EPYC).", "PBEsol+U DFPT permittivity and Born charges with their ground state (32 atoms, 8 k-points, spin-polarised): 8.0 min on 16 vCPUs (AMD EPYC).", "PBEsol+U DFPT permittivity and Born charges with their ground state (32 atoms, 16 k-points, further k-points of its own for the field's response, spin-polarised): 3.0 min on 16 vCPUs (AMD EPYC).", "Together these used 82 vCPU-hours."]}}